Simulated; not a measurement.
{"formula": "As2O5", "space_group": "P4_12_12", "property": "point defect", "of": {"defect": "Ge on As's site", "site": ["As", "4a", 0.0978, 0.0978, 0]}, "method": {"name": "HSE06 supercell at one k-point, with the atoms held where r²SCAN left them after a search in PBEsol, and corrected for its size", "program": "VASP 6.6.1, with our DFT code for the band gap and the permittivities, and pydefect 0.10.1 for the correction", "known_error": "Only two deep acceptors' levels were checked, which were 0.06 and 0.13 eV deeper than measured; it binds localised holes less deeply than our study in r²SCAN, by up to 2 eV in the widest gaps."}, "notes": ["Charges from +1 to −1 were calculated, in a supercell of 84 atoms whose images lie 9.8 Å apart. There, at one mean-value k-point, away from Γ, VASP relaxed eleven defect structures with PBEsol, and then, with r²SCAN, the best at each charge that the defect held. A relaxation stops, often at its first step in the second functional, once it is predicted to gain under 4 meV more in the first or 8 meV in the second, and that gain is counted. One that runs out of steps may have up to 50 meV left. The size correction (after Kumagai and Oba) uses a static permittivity of 8.1 to 10.7 by axis. Of two sites it is on the one that is lowest at a charge of −1, by 0.28 eV in PBEsol. Its other charges were started only there, and on another site its levels may differ.", "This Ge has no valence electron left to give once the defect's charge is −1, so at +1 the further holes are on the host's atoms. Only the nearest neighbours are listed, so longer bonds may be left out.", "The remaining notes are on the crystal's structure and ground state.", "A measured crystal that otherwise matches it is reported with a distortion to a lower symmetry, which the calculated one lacks.", "The gap in r²SCAN is typically 20 to 30% too narrow, by our tests."], "caution": "Some of these results are doubtful; see the notes after them.", "structure": {"cell": {"a": 8.609, "c": 4.634}, "sites": [["As", "4a", 0.0978, 0.0978, 0], ["As", "4a", 0.7159, 0.7159, 0], ["O", "4a", 0.4444, 0.4444, 0], ["O", "8b", 0.0244, 0.7552, 0.6742], ["O", "8b", 0.1554, 0.264, 0.7692]], "relaxed_in": "r²SCAN", "starting_structure": "a measured one from the Crystallography Open Database"}, "values": {"host_band_gap_eV": 3.69, "stable_charges": [1, 0, -1], "transition_levels": [{"charges": "+1/0", "above_valence_band_eV": 0.63, "below_conduction_band_eV": 3.06}, {"charges": "0/-1", "above_valence_band_eV": 1.07, "below_conduction_band_eV": 2.62}]}, "ground_state": {"method": "r²SCAN", "program": "our DFT code", "energy_above_hull_meV_per_atom": 0, "magnetic_order": "none"}, "notes_on_the_results": {"notes": ["VASP then ran HSE06 on four of the defect's structures and on the perfect cell, with the atoms held. Those are the states that were stable in r²SCAN or might become so, and the hybrid hasn't tested any other charge. The valence-band top is the perfect cell's highest level, moved by r²SCAN's step from its k-point to the true top, and the gap of 3.7 eV is HSE06's by our DFT code.", "As the Fermi level rises through the gap, the defect's charge goes from +1 to 0, then −1. (+1/0) lies 0.63 eV above the valence-band top and 3.06 eV below the conduction-band bottom. (0/−1) lies 1.07 eV above the valence-band top and 2.62 eV below the conduction-band bottom.", "Counting from the valence-band top, the study from r²SCAN's energies, in the same gap, has (+1/0) unsettled at 0.12 eV; (0/−1) at 1.52 eV. That study's energy at a charge of 0 isn't plain r²SCAN's, whose self-interaction tends to spread a carrier. The trapped hole's energy is taken from its orbital, as calculated in the same structure without that carrier.", "At a charge of −1, it has 6 O at 1.85 to 1.89 Å, where As had 6 O at 1.79 to 1.85 Å. At a charge of 0, with one unpaired electron and 74% of the atoms' spin on one O, it has 6 O at 1.83 to 1.98 Å, where As had 6 O at 1.79 to 1.85 Å. At a charge of +1, it has 6 O at 1.79 to 1.94 Å, where As had 6 O at 1.79 to 1.85 Å, and lies 0.3 Å off the site, and two O have formed a bond of 1.53 Å.", "With self-interaction taken out, the study in r²SCAN traps a hole 1.52 eV from the valence-band top, at a charge of 0. Methods can differ by half an eV or more on such a carrier, even on one structure.", "In the study in r²SCAN, the last hole at a charge of +1 is bound hardly more deeply, if at all, than one that traps itself in the perfect crystal, which gains 0.80 eV with its self-interaction avoided. So it may belong or pass to the host, and that charge may not be stable. HSE06 often makes so wide a gap too narrow, by a few tenths of an eV or, in the widest, by over 2 eV, so levels may lie further from one edge or both than is given, and one just inside the true gap may be missed."]}, "run_times": {"this_property": ["Our DFT code, r²SCAN single point (28 atoms, 24 k-points): 13 s on 4 vCPUs (AMD EPYC).", "Our DFT code, HSE06 single point (28 atoms, 45 k-points): 75 s on 16 vCPUs (AMD EPYC).", "Our DFT code, r²SCAN single point with band energies (28 atoms, 64 k-points, bands at 4 k-points): 26 s on 4 vCPUs (AMD EPYC).", "Our DFT code, r²SCAN DFPT Γ-point phonons, permittivity and Born charges with their ground state (28 atoms, 54 k-points, further k-points of its own for the field's response): 1.9 min on 16 vCPUs (AMD EPYC).", "pydefect, finite-size charge corrections, 18 runs: 2 to 3 s each on 4 vCPUs, summing to 42 s.", "Its runs, timed or not, include those on the perfect crystal, and the semilocal search for the defect's structures."]}}